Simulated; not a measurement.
{"formula": "Y3CoSn3", "space_group": "C2/m", "property": "magnetic moments under pressure", "method": {"name": "r²SCAN, from cells of slightly less and more volume with the shape and atoms relaxed, at 0 K", "program": "dft", "known_error": "In our tests of r²SCAN on three strongly magnetic metals, the net moment's fall with pressure was within 12% of the measured one in two of them, but three times too small in YFe₂, and in 29 crystals whose d ln m/d ln V was 1 or more, another meta-GGA found no magnetic order in half, and typically differed by a factor of two in the rest."}, "notes": ["The values leave out spin–orbit coupling.", "The remaining notes are on the crystal's structure and ground state.", "r²SCAN puts the magnetic metals Cr, Fe and Co too low in energy beside many of their compounds, so one that has been made can seem unstable, most of all where that element is among its competing phases.", "r²SCAN can give a metal moments that are too large, or that the real one lacks, and can choose the wrong order."], "values": {"log_moment_slope_with_log_volume": 0.79, "hydrostatic_bulk_modulus_GPa": 73.4}, "structure": {"cell": {"a": 11.196, "b": 4.376, "c": 14.941, "beta": 108.82}, "sites": [["Y", "4i", 0.0248, 0, 0.3818], ["Y", "4i", 0.0992, 0, 0.9207], ["Y", "4i", 0.2396, 0, 0.2373], ["Co", "4i", 0.2658, 0, 0.6157], ["Sn", "4i", 0.3497, 0, 0.4597], ["Sn", "4i", 0.3726, 0, 0.923], ["Sn", "4i", 0.4761, 0, 0.7648]], "relaxed_in": "r²SCAN", "starting_structure": "a calculated one from the Alexandria database"}, "ground_state": {"method": "r²SCAN", "program": "dft", "energy_above_hull_meV_per_atom": 56, "magnetic_order": "antiferromagnetic"}, "notes_on_the_results": {"notes": ["With 2% less and more volume (steps of 0.02 in ln V), and the shape and atoms relaxed, in the same magnetic order, the pressure changes by +1.53 and −1.40 GPa, which is a bulk modulus of 73.4 GPa. Each 1% of volume changes a by 0.38%, b by 0.28% and c by 0.33%, and the angles too.", "The integral of the spin density's size, which is 0.34 μB per atom, changes by −1.69% when squeezed and by +1.47% when stretched, so d ln m/d ln V is 0.79."]}, "run_times": {"this_property": ["r²SCAN relaxation in a fixed cell, 7 runs (28 atoms, 140 k-points, spin-polarised): from 2.9 min (4 steps) to 6.2 min (5 steps) on 16 vCPUs, summing to 29 min."]}}